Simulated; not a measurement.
{"formula": "Li2GeO3", "space_group": "Cmc2_1", "property": "the elastic constants, and the bulk, shear and Young's moduli, in a hybrid", "method": {"name": "small strains in a hybrid, starting from the crystal as relaxed in B3LYP", "program": "dft", "run_in": "B3LYP", "as_run": ["The DFT code strained the relaxed crystal in B3LYP. Its stresses are corrected for a coarse k-mesh by runs of r²SCAN."], "in_general": "The crystal is strained slightly along each independent direction, in the hybrid that relaxed it and its own magnetic order. Each cell's atoms are relaxed on a coarse k-mesh, and r²SCAN's change of stress on a fine one corrects for that, except in a magnetic or correlated insulator, or where a strain nearly closes r²SCAN's gap. The moduli are Hill's means at 0 K. The DFT code relaxes the crystal and each strained cell's atoms, and gives the stresses. Our own scripts combine them and fit the constants."}, "notes": ["The DFT code strained the relaxed crystal in B3LYP. Its stresses are corrected for a coarse k-mesh by runs of r²SCAN."], "structure": {"cell": {"a": 9.629, "b": 5.491, "c": 4.912}, "sites": [["Li", "8b", 0.1771, 0.1556, 0], ["Ge", "4a", 0, 0.3211, 0.4861], ["O", "4a", 0, 0.3683, 0.853], ["O", "8b", 0.153, 0.1812, 0.3934]], "relaxed_in": "B3LYP", "starting_structure": "a measured one from the Crystallography Open Database"}, "values": {"bulk_modulus_in_GPa": 70, "shear_modulus_in_GPa": 46, "Young's_modulus_in_GPa": 114}, "notes_on_the_results": {"notes": ["Elastic constants in GPa (atoms relaxed under strains of about 1%, x along a and y in the plane of a and b): C₁₁ = 132, C₁₂ = 38.3, C₁₃ = 40.1, C₂₂ = 122, C₂₃ = 39.2, C₃₃ = 141, C₄₄ = 56.7, C₅₅ = 45.2, C₆₆ = 39.1.", "A polycrystal, by Hill's mean: bulk modulus 70.0 GPa, shear modulus 46.4 GPa, Young's modulus 114 GPa, Poisson's ratio 0.23.", "Held at the hybrid's lattice and not its own, and with its atoms relaxed, r²SCAN gives a bulk modulus of 67.0 GPa and a shear modulus of 44.3 GPa."]}, "run_times": {"this_calculation": ["r²SCAN relaxation in a fixed cell for the elastic constants (12 atoms, 144 k-points, 6 steps): 34 s on 4 vCPUs (AMD EPYC).", "r²SCAN relaxation in a fixed cell for the elastic constants, 6 runs (12 atoms, 144 k-points): from 11 s (5 steps) to 34 s (6 steps) on 16 vCPUs, summing to 1.7 min.", "B3LYP relaxation in a fixed cell for the elastic constants, 6 runs (12 atoms, 36 k-points): from 49 s (5 steps) to 1.7 min (6 steps) on 16 vCPUs, summing to 7.5 min.", "r²SCAN single point for the elastic constants, 12 runs (12 atoms): from 3 s (36 k-points) to 12 s (144 k-points) on 4 vCPUs, summing to 77 s.", "Together these used 2.6 vCPU-hours."]}}